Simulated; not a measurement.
{"formula": "Lu2Mo3O12", "space_group": "Pbcn", "property": "point defect", "of": {"defect": "interstitial O"}, "method": {"name": "r²SCAN supercell at one k-point, searched from several starting structures in PBEsol, corrected for its size, and set against HSE06's band edges", "program": "VASP 6.6.1, with our DFT code for the band edges and the permittivity, and pydefect 0.10.1 for the correction"}, "notes": ["Charges from +2 to −2 were calculated, in a supercell of 68 atoms whose images lie 9.9 Å apart. There, at one mean-value k-point, away from Γ, VASP relaxed 16 defect structures with PBEsol, and then, with r²SCAN, the best at each charge that the defect held. A relaxation stops, often at its first step in the second functional, once it is predicted to gain under 4 meV more in the first or 8 meV in the second, and that gain is counted. One that runs out of steps may have up to 50 meV left. The size correction (after Kumagai and Oba) uses a static permittivity of 6.7 to 7.3 by axis.", "Each charge's spin was chosen at a k-point that splits degenerate levels, and in PBEsol unless another came close there, so a higher one may be the true one. Only its likeliest places were calculated, so a lower one may have been missed. Only the nearest neighbours are listed, so longer bonds may be left out.", "The remaining notes are on the crystal's structure and ground state.", "In a wide-gap oxide of Ti, V, Nb, Ta, Mo or W, the gap in r²SCAN is typically 0 to 15% below the measured edge of absorption, by our tests."], "caution": "Some of these results are doubtful; see the notes after them.", "structure": {"cell": {"a": 13.753, "b": 9.877, "c": 9.982}, "sites": [["Lu", "8d", 0.1183, 0.2492, 0.0338], ["Mo", "4c", 0, 0.974, 0.25], ["Mo", "8d", 0.1439, 0.3939, 0.383], ["O", "8d", 0.0312, 0.3221, 0.4268], ["O", "8d", 0.0602, 0.1286, 0.8682], ["O", "8d", 0.0858, 0.0778, 0.1684], ["O", "8d", 0.1399, 0.4298, 0.9102], ["O", "8d", 0.1668, 0.3616, 0.2122], ["O", "8d", 0.2364, 0.3216, 0.4826]], "relaxed_in": "r²SCAN", "starting_structure": "a calculated one from the Materials Project"}, "values": {"stable_charges": null, "transition_levels": null, "formation_energy_with_fermi_level_at_valence_band_top_eV": null, "formation_energy_with_fermi_level_in_mid_gap_eV": null}, "ground_state": {"method": "r²SCAN", "program": "our DFT code", "energy_above_hull_meV_per_atom": 0, "magnetic_order": "none"}, "notes_on_the_results": {"notes": ["The band edges are HSE06's, by our DFT code, 5.5 eV apart. Aligned by the mean electrostatic potential, HSE06's valence-band top lies 0.72 eV below r²SCAN's, and its conduction-band bottom 0.37 eV above r²SCAN's, whose gap is 4.39 eV with the supercell's settings. Unless it is said below, a deep level stays put while those edges move, so its depth changes by that edge's shift.", "The defect's levels aren't settled, since at a charge of −2 a run didn't finish or didn't settle.", "The study goes on without counting those runs of the defect, so none of the numbers below is settled. As the Fermi level rises through the gap, the defect's charge goes from +2 to +1, then 0, then −1, then −2. (+2/+1) lies 0.32 eV above the valence-band top and 5.16 eV below the conduction-band bottom. (+1/0) lies 1.19 eV above the valence-band top and 4.29 eV below the conduction-band bottom. (0/−1) lies 3.50 eV above the valence-band top and 1.99 eV below the conduction-band bottom. (−1/−2) lies 3.97 eV above the valence-band top and 1.52 eV below the conduction-band bottom.", "At a charge of −2, it has 1 Mo at 1.87 Å and 1 Lu at 2.16 Å, and one O atom has moved 1.2 Å away from it. At a charge of −1, with one unpaired electron and 93% of the atoms' spin on two O, it has 1 Mo at 1.93 Å, 1 O at 2.09 Å and 1 Lu at 2.23 Å, and one O atom has moved 1.0 Å away from it. At a charge of 0, it has 1 O at 1.54 Å, and one O atom has moved 0.7 Å away from it. At a charge of +1, with one unpaired electron and 89% of the atoms' spin on two O, it has 1 O at 1.38 Å. At a charge of +2, it has 2 O at 1.45 to 1.49 Å.", "Formation energy, not settled: 2.29 eV with the Fermi level in mid-gap (0.78 eV at the valence-band top and −1.21 eV at the conduction-band bottom), under the conditions of growth that favour the defect most, with a chemical potential, counted from the element at 0 K, of −1.10 eV for O, in equilibrium with O₂ gas at 1000 K and 1 bar. Under the conditions that favour it least, it costs 1.32 eV more. Where the energy is below zero, the defect would form until it had moved the Fermi level.", "At a charge of −1 the defect can capture a hole from the valence-band top, which frees 3.50 eV. Its luminescence isn't settled, since its levels aren't, so these numbers are only for information. The atoms then rearrange, by 25.2 amu^½ Å in mass-weighted distance, and give 2.43 eV to phonons, so the emission peaks at 1.07 eV. Of that relaxation, 0.30 eV is the correction for the cell's size, mostly for the ions' polarisation beyond it. The motion and its forces are only those within the cell. An atom moves by 1.5 Å or more, so that distance is too long if a like site lies nearer. By the forces that set off that motion, the phonons' mean energy is 33 meV, and so the Huang–Rhys factor is 75. That makes the band 0.66 eV wide at half its height in the cold, and 0.89 eV at 300 K. The two states' parabolas cross 0.12 eV up, which is the classical barrier to capture without light. Any error in HSE06's gap passes into these energies.", "At a charge of −2 at least one starting structure didn't settle, or rearranged the whole cell, and is left out."], "on_the_method": {"known_error": "This sort of defect wasn't checked systematically, but donors' levels deeper than 0.1 eV were 0.4 eV from measured ones on average, and anion vacancies' 0.6 eV; formation energies were 0.5 eV off for Schottky and Frenkel pairs, nearly all in halides, and a like calculation of neutral oxygen vacancies was 0.8 eV off."}}, "run_times": {"this_property": ["Our DFT code, r²SCAN single point (68 atoms, 8 k-points): 43 s on 4 vCPUs (Intel Xeon 6975P-C).", "Our DFT code, HSE06 single point with band energies (68 atoms, 4 k-points, bands at 4 k-points): 17 min on 32 vCPUs (AMD EPYC).", "Our DFT code, r²SCAN single point with band energies (68 atoms, 3×3×3 k-mesh, bands at 4 k-points): 2.1 min on 4 vCPUs (Intel Xeon Platinum 8259CL).", "Our DFT code, r²SCAN DFPT Γ-point phonons, permittivity and Born charges with their ground state (68 atoms, 8 k-points, further k-points of its own for the field's response): 8.0 min on 16 vCPUs (AMD EPYC).", "pydefect, finite-size charge corrections, 15 runs: 2 to 4 s each on 4 vCPUs, summing to 38 s.", "Its runs, timed or not, include those on the perfect crystal, and any on an element, but not those behind its hull of competing phases."]}}